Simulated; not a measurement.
{"formula": "VMoMn4", "space_group": "C2", "property": "magnetocrystalline anisotropy and orbital moments", "method": {"name": "r²SCAN with spin–orbit coupling, in the projected form, by second variation, summed by tetrahedra, without the spins' canting", "program": "dft", "known_error": "On 20 ferromagnetic metals in our tests, given their measured structures and orders, it had the measured easy direction for 16 and the anisotropy constant within a factor of two for 10, but another order can reverse its sign. r²SCAN has no unique form for spins that can tilt. On 60 random magnets with small cells, in the DFT code but with smearing, older PAW data and coarser k-meshes, the spin–orbit part in its multicollinear form, which we trust less, differed from the projected form's by a median of 21%, and had the other sign for 6."}, "notes": ["The remaining notes are on the crystal's structure and ground state.", "The crystal's structure is within 0.1 Å of space group I-4.", "r²SCAN can give a metal moments that are too large, or that the real one lacks, and can choose the wrong order."], "structure": {"cell": {"a": 6.806, "b": 6.927, "c": 4.822, "beta": 134.52}, "sites": [["V", "2a", 0, 0, 0], ["Mo", "2b", 0, 0.2488, 0.5], ["Mn", "4c", 0.0227, 0.6214, 0.7643], ["Mn", "4c", 0.2448, 0.8828, 0.7359]], "relaxed_in": "r²SCAN", "starting_structure": "a calculated one from the Alexandria database"}, "values": {"anisotropy_constant_MJ_per_m3": 1.52, "anisotropy_energy_meV_per_magnetic_atom": 0.15, "easy_axis": "[1 0 −0.18]", "hard_axis": "[0.54 0 1]", "direction_is_clear_of_the_k_point_error": true, "orbital_moments_μB": {"spins along [1 0 −0.18]": {"V": -0.024, "Mn1": 0.012, "Mn2": 0.011}, "spins along b": {"V": -0.033, "Mn1": 0.008, "Mn2": 0.008}}}, "ground_state": {"method": "r²SCAN", "program": "dft", "energy_above_hull_meV_per_atom": 211, "magnetic_order": "antiferromagnetic"}, "notes_on_the_results": {"notes": ["In the calculated order, spins are opposed in all of the Mn1–Mn1 pairs at 2.34 Å and in all of the Mn2–Mn2 pairs at 2.38 Å. An element's sites are numbered as they come in the structure. The real crystal's pattern can be another.", "Spin–orbit coupling is added to the collinear state by second variation. In r²SCAN the spin moments within atomic spheres are V ±1.43, Mn1 ±2.83, Mn2 ±2.82 μB. The magnetic atoms are taken to be those of V, Mn1 and Mn2.", "The easiest direction is [1 0 −0.18]. Spins along b cost 0.154 meV per magnetic atom more, and along [0.54 0 1], the hardest, 0.178. The barrier between the first two is K = 1.52 MJ/m³, to within about 0.07 from the k-points and how they are summed.", "In meV per magnetic atom, the energy along b less that along [1 0 −0.18] is made of +0.140 from spin–orbit coupling in second variation with smearing, +0.015 from removing the smearing and +0.000 from the dipolar fields between the atoms (without a sample's shape). Half the change in each element's spin–orbit energy is V +0.001, Mo +0.131, Mn +0.012. That splits what two elements cause together equally between them, and would add up to the first part if second order were exact.", "Orbital moments are means over a site's atoms, projected on orthogonalised (Löwdin) atomic orbitals, in second variation, and positive where parallel to the atom's spin.", "The dipolar part is summed over the spin density of the run without spin–orbit coupling. It leaves out each atom's field on itself, taking an atom to be all the points that lie nearest to it.", "In its projected form, r²SCAN sees the spin density only along the direction that is being tested, so a tilt of the spins away from that direction has no exchange field. Symmetry lets the spins cant when they lie along some of these directions. The projected form leaves out the energy of that canting, which can exceed the whole anisotropy, and reverse its sign.", "The finest k-mesh has 2,048 points. The directions' energies are summed on it by tetrahedra, which have no smearing but converge more slowly with the k-mesh. The density, the spin and orbital moments and the elements' shares have a Gaussian smearing of 0.1 eV. The PAW data and the cutoff, of 528 eV, are the defaults of the DFT code.", "The anisotropy is for 0 K, and includes the dipolar energy. We haven't tested the orbital moments against measurements. The anisotropy belongs to the distorted crystal, and can be quite different in space group F-43m, with which the relaxation began.", "The remaining notes are on the crystal's structure and ground state.", "The crystal's relaxation began in space group F-43m with 6 atoms in the primitive cell, and didn't keep that symmetry."]}, "run_times": {"this_property": ["r²SCAN single point (12 atoms, 256 k-points, spin-polarised): 57 s on 8 vCPUs (Intel Xeon).", "NumPy and SciPy, dipolar sum over the spin density: 6 s on 8 vCPUs (Intel Xeon).", "r²SCAN single point with force-theorem magnetic anisotropy, continued from the converged state (12 atoms, 256 k-points, 2,048-point k-mesh for the non-self-consistent bands, spin-polarised): 11 min on 8 vCPUs (Intel Xeon).", "Together these used 97 vCPU-minutes."]}}